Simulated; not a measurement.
{"formula": "TiO2", "space_group": "P4_2/mnm", "property": "point defect", "of": {"defect": "Pt on Ti's site"}, "method": {"name": "HSE06 supercell at one k-point, with the atoms relaxed from where r²SCAN left them after a search in PBEsol, and corrected for its size, with r²SCAN's changes of energy in a larger supercell of 192 atoms", "program": "VASP 6.6.1, with our DFT code for the band gap and the permittivities, and pydefect 0.10.1 for the correction", "known_error": "Twelve levels of V to Ni in five semiconductors, none an oxide or halide, lay 0.2 eV too near the valence band on average and up to 0.75; those tests had no larger supercell, no relaxation in the hybrid and no 4d or 5d guest. This method failed a later check on impurities of many sorts, though it would have passed without the cases in Ge. It missed 11 of 52 measured levels, and we allowed at most a fifth. With each missed one put at a band edge, it was off by 17% of the gap on average, and a guess of mid-gap by 24%. That leaves out 54 more, which it hadn't settled or hadn't been run for. Of the 33 in hosts other than Ge it missed 2, and was off by 9%, against that guess's 24%."}, "notes": ["Charges from +2 to −2 were calculated, in a supercell of 78 atoms whose images lie 9.7 Å apart. There, at one mean-value k-point, away from Γ, VASP relaxed 20 defect structures with PBEsol, and then, with r²SCAN, the best at each charge that the defect held. A relaxation stops, often at its first step in the second functional, once it is predicted to gain under 4 meV more in the first or 8 meV in the second, and that gain is counted. One that runs out of steps may have up to 50 meV left. The size correction (after Kumagai and Oba) uses a static permittivity of over 200.", "Each charge's spin was chosen at a k-point that splits degenerate levels, and in PBEsol unless another came close there, so a higher one may be the true one. An electron that might trap itself beside it wasn't sought. Only the nearest neighbours are listed, so longer bonds may be left out.", "Spin–orbit coupling is left out, though it is strong in the 5d shell of Pt, so any level or spin that involves that shell is less sure.", "The remaining notes are on the crystal's structure and ground state.", "A real form can lie above another if it is made at high pressure or temperature. DFT can also misrank two forms, as r²SCAN puts rutile above anatase, and hcp Co above bcc.", "The gap in r²SCAN is typically 20 to 30% too narrow, by our tests."], "caution": "Some of these results are doubtful; see the notes after them.", "values": {"host_band_gap_eV": 3.4, "stable_charges": [2, 1, 0, -1, -2], "transition_levels": [{"charges": "+2/+1", "above_valence_band_eV": 0.39, "below_conduction_band_eV": 3.01}, {"charges": "+1/0", "above_valence_band_eV": 0.61, "below_conduction_band_eV": 2.8}, {"charges": "0/-1", "above_valence_band_eV": 2.89, "below_conduction_band_eV": 0.51}, {"charges": "-1/-2", "above_valence_band_eV": 3.13, "below_conduction_band_eV": 0.28}], "capture_of_a_carrier": {"charge_before": 1, "captures": "electron", "zero_phonon_line_eV": 2.8, "relaxation_energy_eV": 0.73, "mean_phonon_energy_meV": 85, "huang_rhys_factor": 8.6, "classical_barrier_to_nonradiative_capture_eV": 1.45, "emission_peak_if_radiative_eV": 2.06, "emission_width_at_300_K_eV": 0.61}}, "structure": {"cell": {"a": 4.597, "c": 2.954}, "sites": [["Ti", "2a", 0, 0, 0], ["O", "4f", 0.3046, 0.3046, 0]], "relaxed_in": "r²SCAN", "starting_structure": "a measured one from the Crystallography Open Database"}, "ground_state": {"method": "r²SCAN", "program": "our DFT code", "energy_above_hull_meV_per_atom": 14, "magnetic_order": "none"}, "notes_on_the_results": {"notes": ["VASP then relaxed the perfect cell and six of the defect's structures in HSE06, on the same lattice. The perfect cell's atoms moved by up to 0.01 Å, which gained 0.03 eV, and the defect's structures were given the same moves beforehand. The valence-band top is the perfect cell's highest level, moved by r²SCAN's step from its k-point to the true top. The gap of 3.40 eV is HSE06's by our DFT code on r²SCAN's structure, plus the 0.02 eV by which relaxing widened it at the cell's k-point.", "With r²SCAN, VASP also relaxed the states that are stable or nearly so in a larger supercell, of 192 atoms whose images lie 13.0 Å apart, and corrected them likewise. That changed their energies by +0.12 eV at +2, 0.00 eV at +1, −0.01 eV at 0, −0.03 eV at −1 and −0.08 eV at −2. HSE06 wasn't run in that cell, and its energies at those charges are given the same changes. A still larger cell might move a level by up to as much again, either way.", "As the Fermi level rises through the gap, the defect's charge goes from +2 to +1, then 0, then −1, then −2. (+2/+1) lies 0.39 eV above the valence-band top and 3.01 eV below the conduction-band bottom. (+1/0) lies 0.61 eV above the valence-band top and 2.80 eV below the conduction-band bottom. (0/−1) lies 2.89 eV above the valence-band top and 0.51 eV below the conduction-band bottom. (−1/−2) lies 3.13 eV above the valence-band top and 0.28 eV below the conduction-band bottom.", "Counting from the valence-band top, the study from r²SCAN's energies, in HSE06's gap of 3.38 eV on r²SCAN's structure, has (+2/+1) at 0.63 eV; (+1/0) at 0.79 eV; (0/−1) at 2.70 eV; (−1/−2) at 2.87 eV.", "At a charge of 0, it has 6 O at 1.99 Å, where Ti had 6 O at 1.94 to 1.99 Å. At a charge of −1, with one unpaired electron and 53% of the atoms' spin on one Pt, it has 6 O at 2.02 to 2.11 Å, where Ti had 6 O at 1.94 to 1.99 Å. At a charge of +1, with one unpaired electron and 65% of the atoms' spin on one Pt and one O, it has 6 O at 1.91 to 1.99 Å, where Ti had 6 O at 1.94 to 1.99 Å. At a charge of −2, it has 6 O at 2.03 to 2.16 Å, where Ti had 6 O at 1.94 to 1.99 Å. At a charge of +2, with two unpaired electrons and 77% of the atoms' spin on one Pt and four O, it has 6 O at 1.93 to 1.96 Å, where Ti had 6 O at 1.94 to 1.99 Å.", "The defect's own relaxation in HSE06 gained 0.07 eV at +2, 0.03 eV at +1, 0.01 eV at 0, 0.04 eV at −1 and 0.07 eV at −2.", "At a charge of +1 the defect can capture an electron from the conduction-band bottom, which frees 2.80 eV. The atoms then move, by 1.2 amu^½ Å in mass-weighted distance, and give 0.73 eV to phonons, so the emission peaks at 2.06 eV. Of that relaxation, 0.28 eV is the correction for the cell's size, mostly for the ions' polarisation beyond it. The motion and its forces are only those within the cell. By the forces that set off that motion, the phonons' mean energy is 85 meV, and so the Huang–Rhys factor is 8.6. That makes the band 0.59 eV wide at half its height in the cold, and 0.61 eV at 300 K. The two states' parabolas cross 1.4 eV up, which is the classical barrier to capture without light. Any error in HSE06's gap passes into these energies. Stiff modes rule the phonons' mean energy, so the Huang–Rhys factor is a lower bound. This isn't the light of a transition within Pt's own d or f shells, which wasn't calculated. In our one test, HSE06 put the emission of C in GaN 0.6 eV too low.", "Where Pt has a partly filled d or f shell, its levels are less sure, since its starting structures and spins come from semilocal functionals, and a hybrid too can misplace such a shell. That near the conduction-band bottom, and at so high a charge, (−1/−2) may not lie in the gap at all, given the error of the correction for the cell's size.", "The charges +1 and −1 are stable by 0.12 eV at most, which is within this method's error, so they may not all be stable. In such a compound of Ti, HSE06's gap may be too wide as well as too narrow, and the levels' depths err with it.", "The functionals r²SCAN, HSE06 and DD-RSH-CAM agree that this defect can turn positive (a donor level) or negative (an acceptor level), and that it is stable at a charge of +2, +1, 0, −1 and −2. A level counts here however deep it is, and needn't dope the crystal. Of the levels that can be compared, (+2/+1) differs most: r²SCAN, HSE06 and DD-RSH-CAM put it 19%, 11% and 23% of the way up their gaps, and differ by 12% of the gap. These results aren't independent: each hybrid starts from r²SCAN's structures and spins and tries no other charge, and r²SCAN takes HSE06's band edges.", "Across a series of dopants on Ti's site in this crystal, r²SCAN, HSE06 and DD-RSH-CAM mostly agree on the trend of the levels that all three give as values. Among 10 dopants, 41 pairs of those levels have the same charges and lie at least 5% of the gap apart in some functional, and all three put 37 of these pairs in the same order. That leaves out any level that one of them doesn't settle, on which they may agree less. On whether a dopant can turn positive, negative, both or neither anywhere in the gap, they agree for 12 of the 13 whose stable charges all three give.", "The remaining notes are on the crystal's structure and ground state.", "The crystal lies 14 meV per atom above another structure of this formula, a measured one (COD 7206075) in space group I4_1/amd."]}, "run_times": {"this_property": ["Our DFT code, r²SCAN single point (6 atoms, 144 k-points): 5 s on 4 vCPUs (AMD EPYC).", "Our DFT code, HSE06 single point with band energies (6 atoms, 200 k-points, bands at 3 k-points): 17 s on 16 vCPUs (AMD EPYC).", "Our DFT code, r²SCAN single point with band energies (6 atoms, 490 k-points, bands at 4 k-points): 9 s on 4 vCPUs (Intel Xeon).", "Our DFT code, r²SCAN DFPT Γ-point phonons, permittivity and Born charges with their ground state (6 atoms, 216 k-points, further k-points of its own for the field's response): 23 s on 4 vCPUs (AMD EPYC).", "Our DFT code, r²SCAN DFPT Γ-point phonons with their ground state (6 atoms, 882 k-points): 14 s on 16 vCPUs (AMD EPYC).", "pydefect, finite-size charge corrections, 39 runs: 2 to 9 s each on 4 vCPUs, summing to 1.8 min.", "Its runs, timed or not, include those on the perfect crystal, and the semilocal search for the defect's structures."]}}